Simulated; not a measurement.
{"material": "amorphous SiO₂/largely crystalline HfO₂ with an oxide layer of 50% Be and 50% Nb", "family": "dipole layers between amorphous silica and largely crystalline hafnia", "design": {"dopant": "Nb", "codopant": "Be", "share": 50}, "added_cations_1e14_per_cm2": {"Be": 3.63, "Nb": 3.63}, "method": "Learned potentials made this structure. NEP89 quenched the two films, and PET-MAD relaxed them, and then, with every mass set to 25 u, melted the middle of the stack at 5000 K, held it at 3200 K for 4.5 ps, cooled it to 1400 K in 9 ps and then to 100 K, and relaxed it. r²SCAN at 500 eV (PAW, Γ point, dipole correction) then relaxed it for up to 12 steps, towards 0.12 eV/Å. Atoms tagged 0 stayed where the potentials put them, and those tagged 2 moved as one body. The undoped stacks' and crystalline oxides' values were calculated beforehand in the DFT code, with the same PAW files. A threshold shift is the vacuum step of a blank, which is the same stack with a layer of HfO₂, less this stack's.", "check_against_measurements": "This method missed its check: for six elements, differences between mean shifts were 0.32 V off, where 0.25 was allowed and predicting no change gives 0.44. That supports a large change's direction, and not its size. The other quantities are unchecked. No measured shift was compared for Be. No measured shift was compared for Nb.", "limits": "There is no silicon channel, gate metal or fixed charge, and the layer was put at the interface by hand. The potentials have no explicit long-range electrostatics. PET-MAD's energies favour large dipoles more than r²SCAN's do, so it probably exaggerates differences between layers. The slab's free faces can set its gap. The melt's height is fixed by an assumed volume for each oxide, which the added thickness mostly repeats.", "note": "This is one small glass. Its step scatters from glass to glass by 0.6 to 1.2 V, depending on the layer, so only the mean of many is a prediction. A state's shares are as the DFT code divides it among the atoms, and another division would give other shares.", "zero_of_the_shifts": "The blank only adds HfO₂ to HfO₂, which should shift nothing, yet its vacuum step lies 0.26 ± 0.05 V from that of the stack with no layer, for an unknown cause. So the zero of these shifts is unsure by about that much, and those from the blank were mostly more negative than the measured ones. This layer's mean shift is negative from the blank and positive from the stack with no layer, so the calculation doesn't show which way it moves a threshold.", "threshold_shift_of_all_cells_V": {"mean": -0.103, "standard_error": 0.074, "cells": 126, "mean_from_the_stack_with_no_layer": 0.166}, "left_out_of_the_mean_because": "the gap was under 0.2 eV", "r2SCAN": {"vacuum_step_hafnia_less_silica_eV": -2.958, "slab_gap_eV": 0.04, "highest_filled_state_shares": {"O": 0.95, "Si": 0.05, "Hf": 0.0, "Be": 0.0, "Nb": 0.0}, "lowest_empty_state_shares": {"O": 0.3, "Si": 0.01, "Hf": 0.02, "Be": 0.02, "Nb": 0.66}, "threshold_shift_V": 1.592, "largest_force_left_eV_per_angstrom": 0.236, "dopants": {"Be": {"effective_coordination_number": 3.26, "oxygen_bond_angstrom": 1.576, "share_of_its_oxygens_on_Si": 0.5, "share_of_its_oxygens_on_Hf": 0.33}, "Nb": {"effective_coordination_number": 5.07, "oxygen_bond_angstrom": 1.951, "share_of_its_oxygens_on_Si": 0.24, "share_of_its_oxygens_on_Hf": 0.62}}, "Si_O_Si_bridges": 41, "oxygens_on_one_Si": 14, "O_O_bonds": 0}, "structure_from_the_learned_potentials": {"cell_angstrom": [10.5, 10.5, 29.0], "elements": "O O O O O Si Si O Si Si Si Si O O O O O O Si O O O Si O Si Si O Si Si O O O O O O Si O O O O Si O O O O Si Si Si O O O Si Si Si O O O O O O O Si O O O Si O O Si Si O O Hf O O O Hf Hf O O O O Hf O O Hf O O Hf O Hf O O O Hf O O O O O Hf Hf O O O O O O O Hf O O O O O O O Hf Hf Hf Hf O O O O O Hf O O Hf Hf O O Hf Hf O O Hf Hf O Hf Hf O O Be O O Be O O O O Be O Nb Nb O Be O O O O O O Nb Nb", "tags": "0001110111010010110000111011001110100011000101001010110000100111100011111221121121211121112222111222211222222112111211222111222222121121121112211111111111111111111111", "positions_angstrom": [[0.65, 7.372, 8.804], [7.923, 1.244, 9.033], [8.606, 9.774, 6.02], [3.31, 2.643, 12.211], [3.341, 9.899, 10.478], [9.306, 6.006, 13.577], [7.054, 9.508, 6.463], [8.345, 7.232, 13.266], [8.158, 2.875, 9.394], [5.072, 7.144, 11.829], [3.577, 5.791, 7.395], [4.17, 6.827, 14.876], [9.646, 9.429, 8.328], [1.666, 3.479, 5.468], [8.932, 8.077, 10.444], [0.365, 2.667, 7.566], [8.525, 2.766, 12.754], [0.139, 6.599, 14.351], [6.63, 6.561, 7.198], [2.725, 1.775, 7.09], [2.504, 6.864, 6.796], [7.392, 6.573, 8.643], [0.58, 10.28, 13.165], [1.466, 0.443, 11.954], [5.95, 4.421, 11.194], [6.426, 0.661, 8.77], [5.716, 0.48, 10.228], [9.647, 3.476, 11.896], [10.016, 9.482, 6.76], [9.395, 3.806, 5.695], [9.474, 3.158, 10.306], [0.615, 2.95, 12.298], [5.623, 8.629, 11.339], [0.58, 0.2, 6.576], [6.213, 6.018, 11.54], [1.262, 1.297, 7.579], [8.175, 3.65, 8.008], [7.003, 2.709, 5.769], [6.974, 3.548, 10.319], [3.739, 6.803, 11.0], [0.353, 3.848, 6.419], [1.536, 0.612, 9.008], [5.041, 6.431, 7.487], [5.866, 3.68, 12.661], [3.737, 4.37, 6.649], [1.226, 7.741, 14.814], [5.783, 1.675, 6.078], [3.136, 2.977, 6.084], [9.635, 5.093, 12.304], [4.432, 2.27, 5.351], [10.139, 6.701, 20.006], [7.929, 3.869, 6.422], [3.28, 5.369, 10.362], [1.775, 10.353, 10.447], [6.676, 9.743, 8.036], [6.801, 7.912, 6.293], [5.627, 1.62, 7.713], [6.175, 0.134, 5.636], [2.278, 4.185, 13.935], [0.434, 5.36, 7.036], [0.163, 8.031, 6.343], [10.175, 8.449, 9.495], [0.762, 9.126, 10.478], [4.538, 4.356, 10.444], [1.34, 8.891, 13.718], [0.928, 6.899, 7.249], [2.892, 5.455, 8.826], [7.207, 5.324, 6.311], [4.767, 10.079, 11.184], [2.041, 3.661, 12.444], [2.092, 4.802, 11.29], [8.635, 5.164, 14.813], [8.131, 8.744, 12.085], [1.595, 0.152, 21.636], [10.34, 8.257, 23.646], [9.437, 6.212, 17.597], [6.895, 9.158, 15.541], [3.342, 1.569, 22.12], [8.617, 9.886, 15.839], [10.346, 1.157, 20.035], [6.844, 0.199, 23.591], [0.107, 4.122, 19.018], [10.34, 6.817, 22.123], [5.555, 0.034, 15.489], [1.759, 8.865, 19.053], [8.917, 5.138, 19.444], [5.091, 7.932, 21.832], [8.366, 1.298, 17.82], [1.553, 0.329, 19.267], [3.227, 1.26, 14.688], [5.092, 9.405, 23.221], [8.603, 5.403, 21.637], [3.342, 0.199, 23.592], [8.589, 7.929, 21.835], [9.892, 0.87, 16.164], [0.71, 0.792, 17.566], [6.827, 9.375, 13.572], [6.838, 8.258, 23.649], [5.091, 2.683, 21.829], [6.843, 5.448, 23.592], [5.092, 4.154, 23.22], [1.903, 4.415, 18.282], [6.98, 6.552, 19.875], [10.345, 5.448, 23.596], [3.342, 5.45, 23.594], [3.343, 8.259, 23.647], [8.603, 0.152, 21.637], [1.594, 5.402, 21.637], [10.344, 0.197, 23.594], [0.176, 7.631, 18.322], [6.838, 1.421, 19.972], [8.592, 2.68, 21.834], [7.035, 4.002, 19.801], [9.543, 9.187, 18.662], [2.781, 2.76, 17.257], [1.591, 7.93, 21.836], [5.56, 4.122, 17.645], [3.152, 8.141, 17.655], [3.34, 6.82, 22.121], [6.839, 6.819, 22.123], [1.592, 9.404, 23.222], [4.909, 2.909, 15.397], [5.336, 1.437, 17.853], [9.595, 9.85, 12.632], [5.097, 0.156, 21.636], [10.344, 3.008, 23.644], [8.592, 9.403, 23.222], [6.84, 3.009, 23.645], [1.595, 2.68, 21.832], [1.594, 4.154, 23.221], [8.65, 0.187, 19.487], [3.344, 3.008, 23.646], [3.316, 1.145, 19.935], [5.199, 4.958, 19.489], [6.841, 1.57, 22.121], [2.034, 6.445, 18.151], [8.282, 4.098, 17.651], [8.595, 4.154, 23.221], [5.108, 0.325, 19.533], [6.891, 9.452, 19.569], [6.951, 2.684, 18.263], [10.343, 1.567, 22.12], [5.093, 5.405, 21.635], [3.399, 4.261, 19.564], [1.813, 5.136, 14.959], [1.028, 4.78, 16.29], [4.736, 5.485, 15.445], [7.088, 2.709, 12.997], [9.612, 2.816, 15.822], [4.289, 8.029, 15.956], [6.924, 7.784, 17.075], [3.126, 10.354, 17.332], [5.842, 0.068, 13.783], [6.335, 1.542, 13.598], [6.248, 7.877, 18.744], [4.491, 2.199, 13.613], [2.502, 6.641, 14.759], [5.088, 4.242, 16.168], [4.622, 0.188, 12.691], [4.754, 7.245, 13.428], [1.182, 8.194, 16.375], [4.651, 6.69, 18.589], [0.401, 0.682, 14.475], [4.605, 9.03, 18.83], [9.578, 4.565, 16.317], [3.783, 1.396, 16.512]]}, "structure_after_r2SCAN": {"cell_angstrom": [10.5, 10.5, 29.0], "elements": "O O O O O Si Si O Si Si Si Si O O O O O O Si O O O Si O Si Si O Si Si O O O O O O Si O O O O Si O O O O Si Si Si O O O Si Si Si O O O O O O O Si O O O Si O O Si Si O O Hf O O O Hf Hf O O O O Hf O O Hf O O Hf O Hf O O O Hf O O O O O Hf Hf O O O O O O O Hf O O O O O O O Hf Hf Hf Hf O O O O O Hf O O Hf Hf O O Hf Hf O O Hf Hf O Hf Hf O O Be O O Be O O O O Be O Nb Nb O Be O O O O O O Nb Nb", "tags": "0001110111010010110000111011001110100011000101001010110000100111100011111221121121211121112222111222211222222112111211222111222222121121121112211111111111111111111111", "positions_angstrom": [[0.65, 7.372, 8.804], [7.923, 1.244, 9.033], [8.606, 9.774, 6.02], [3.254, 2.419, 11.885], [3.351, 9.769, 10.354], [9.29, 5.971, 13.552], [7.054, 9.508, 6.463], [8.44, 7.304, 13.338], [8.208, 2.855, 9.376], [5.187, 7.078, 11.74], [3.577, 5.791, 7.395], [4.258, 6.775, 14.735], [9.646, 9.429, 8.328], [1.666, 3.479, 5.468], [8.956, 7.979, 10.425], [0.365, 2.667, 7.566], [8.515, 2.78, 12.765], [0.169, 6.386, 14.41], [6.63, 6.561, 7.198], [2.725, 1.775, 7.09], [2.504, 6.864, 6.796], [7.392, 6.573, 8.643], [0.618, 10.136, 12.981], [1.513, 0.4, 11.853], [6.009, 4.424, 11.099], [6.426, 0.661, 8.77], [5.701, 0.464, 10.213], [9.642, 3.487, 11.904], [10.016, 9.482, 6.76], [9.395, 3.806, 5.695], [9.52, 3.108, 10.323], [0.615, 3.05, 12.452], [5.638, 8.576, 11.256], [0.58, 0.2, 6.576], [6.345, 6.007, 11.382], [1.262, 1.297, 7.579], [8.175, 3.65, 8.008], [7.003, 2.709, 5.769], [7.014, 3.462, 10.324], [3.774, 6.73, 11.068], [0.353, 3.848, 6.419], [1.536, 0.612, 9.008], [5.041, 6.431, 7.487], [5.854, 3.756, 12.602], [3.737, 4.37, 6.649], [1.324, 7.567, 14.607], [5.783, 1.675, 6.078], [3.136, 2.977, 6.084], [9.564, 5.124, 12.221], [4.432, 2.27, 5.351], [10.672, 6.699, 19.782], [7.929, 3.869, 6.422], [3.314, 5.34, 10.34], [1.804, 10.279, 10.368], [6.676, 9.743, 8.036], [6.801, 7.912, 6.293], [5.627, 1.62, 7.713], [6.175, 0.134, 5.636], [2.845, 3.927, 13.736], [0.434, 5.36, 7.036], [0.163, 8.031, 6.343], [10.159, 8.421, 9.47], [0.748, 9.092, 10.46], [4.583, 4.346, 10.378], [1.226, 8.648, 13.432], [0.928, 6.899, 7.249], [2.892, 5.455, 8.826], [7.207, 5.324, 6.311], [4.749, 10.005, 11.102], [2.129, 3.543, 12.309], [2.115, 4.746, 11.241], [8.683, 5.058, 14.758], [8.158, 8.714, 12.002], [2.169, 0.139, 21.403], [10.913, 8.244, 23.414], [9.969, 6.165, 17.388], [7.101, 9.245, 15.323], [3.916, 1.556, 21.887], [8.725, 10.139, 15.586], [10.905, 1.132, 19.799], [7.418, 0.186, 23.358], [0.661, 4.073, 18.975], [10.914, 6.804, 21.89], [5.649, 0.034, 15.354], [2.152, 8.907, 18.858], [9.483, 5.109, 19.217], [5.665, 7.919, 21.6], [8.872, 1.351, 17.622], [2.121, 0.398, 18.964], [3.363, 1.268, 14.637], [5.666, 9.392, 22.988], [9.176, 5.39, 21.404], [3.915, 0.186, 23.36], [9.162, 7.916, 21.602], [10.234, 0.926, 15.966], [1.083, 0.646, 17.314], [6.841, 9.449, 13.386], [7.412, 8.245, 23.416], [5.665, 2.67, 21.596], [7.417, 5.435, 23.359], [5.666, 4.141, 22.987], [2.379, 4.425, 18.131], [7.536, 6.571, 19.642], [10.918, 5.435, 23.364], [3.916, 5.437, 23.361], [3.916, 8.246, 23.414], [9.176, 0.139, 21.404], [2.168, 5.389, 21.404], [10.918, 0.184, 23.361], [0.616, 7.683, 18.086], [7.39, 1.461, 19.741], [9.166, 2.667, 21.601], [7.558, 4.023, 19.549], [9.818, 9.104, 18.381], [3.172, 2.658, 17.264], [2.165, 7.917, 21.603], [6.058, 4.199, 17.368], [3.646, 8.138, 17.616], [3.914, 6.806, 21.889], [7.413, 6.806, 21.89], [2.166, 9.391, 22.989], [5.122, 2.897, 15.246], [5.854, 1.477, 17.623], [9.576, 9.898, 12.502], [5.67, 0.143, 21.403], [10.917, 2.994, 23.411], [9.166, 9.39, 22.989], [7.414, 2.996, 23.413], [2.168, 2.667, 21.6], [2.168, 4.14, 22.988], [9.184, 0.21, 19.248], [3.918, 2.995, 23.413], [3.881, 1.185, 19.753], [5.729, 4.986, 19.255], [7.415, 1.557, 21.888], [2.523, 6.478, 18.001], [8.903, 4.052, 17.424], [9.169, 4.141, 22.988], [5.647, 0.375, 19.299], [7.387, 9.517, 19.36], [7.464, 2.738, 18.007], [10.917, 1.554, 21.887], [5.667, 5.392, 21.402], [3.945, 4.304, 19.351], [2.703, 4.893, 14.955], [1.599, 4.725, 16.112], [4.346, 5.321, 15.474], [7.054, 2.732, 12.91], [10.184, 2.886, 15.544], [4.52, 7.941, 15.799], [7.281, 7.846, 16.83], [3.597, 10.346, 17.316], [5.779, 0.065, 13.62], [6.228, 1.537, 13.335], [6.787, 7.922, 18.565], [4.416, 2.259, 13.387], [2.655, 6.603, 14.359], [5.273, 4.187, 16.031], [4.53, 0.075, 12.607], [5.077, 7.045, 13.384], [1.397, 8.096, 16.13], [5.161, 6.74, 18.46], [0.658, 0.505, 14.313], [5.124, 9.03, 18.73], [10.089, 4.645, 16.009], [4.198, 1.369, 16.332]]}, "run_times": ["melt and quench of 2 cells with the learned potential PET-MAD, 64 runs (166 atoms): 3,505 to 8,430 s each on 4 vCPUs (AMD EPYC).", "r²SCAN relaxation, 128 runs (166 atoms): 115 to 928 s each on 16 vCPUs (AMD EPYC, Intel Xeon).", "HSE06 single point, 4 runs (166 atoms): 408 to 660 s each on 16 vCPUs (AMD EPYC, Intel Xeon)."]}